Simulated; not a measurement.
{"formula": "LaSbS2Br2", "space_group": "P2_1/c", "property": "a calculation that gave no result", "of": "the band gap in LAK, TASK, mTASK or HLE17, semilocal stand-ins for a hybrid", "method": {"name": "a meta-GGA made for gaps, starting from the crystal as relaxed in r²SCAN+rVV10", "program": "VASP 6.6.1", "settings": {"functional": "TASK"}, "in_general": "Each meta-GGA is self-consistent on the ground state's structure and magnetic order, without spin–orbit coupling. Against measured gaps, our mean signed errors for s–p semiconductors and for insulators over 4.5 eV were: TASK +0.1 and −0.5 eV, mTASK +0.4 and +0.5, LAK −0.2 and −2.4, HLE17 −0.3 and −1.7, and r²SCAN −0.6 and −2.5. All were low for oxides with empty d shells, and TASK averaged −0.7 in oxides and fluorides. VASP gives the levels, and our own scripts find the band edges. Any check in GPAW calls Libxc through a wrapper of our own for LAK and HLE17, and makes some of its PAW files afresh."}, "notes": ["Its times may leave out other runs that it had begun."], "structure": {"cell": {"a": 8.796, "b": 9.226, "c": 17.235, "beta": 104.43}, "sites": [["La", "4e", 0.1125, 0.1307, 0.2354], ["La", "4e", 0.3775, 0.6239, 0.256], ["Sb", "4e", 0.2277, 0.6584, 0.9462], ["Sb", "4e", 0.2328, 0.0464, 0.9569], ["S", "4e", 0.0287, 0.6498, 0.4492], ["S", "4e", 0.1613, 0.6699, 0.8017], ["S", "4e", 0.1644, 0.0703, 0.8121], ["S", "4e", 0.4262, 0.6481, 0.4483], ["Br", "4e", 0.0532, 0.617, 0.1261], ["Br", "4e", 0.3375, 0.5668, 0.6573], ["Br", "4e", 0.3419, 0.1801, 0.6647], ["Br", "4e", 0.4223, 0.1208, 0.3685]], "relaxed_in": "r²SCAN+rVV10", "starting_structure": "a measured one from the Crystallography Open Database"}, "notes_on_the_results": {"notes": ["It was stopped before it finished."]}, "run_times": {"this_calculation": ["VASP, TASK ground state and band-edge search, unfinished (48 atoms, 12 k-points): 7.5 h on 16 vCPUs (AMD EPYC)."]}}